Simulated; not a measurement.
{"formula": "Ca2ZnGe2O7", "space_group": "P-42_1m", "property": "effective masses", "method": {"name": "r²SCAN without spin–orbit coupling or phonons, as the bare bands' conductivity masses, averaged over each edge's carriers at 300 K", "program": "The DFT code and BoltzTraP2 26.3.1"}, "notes": ["A carrier's mass is the harmonic mean over directions.", "The distance to the next band is the least at one k-point, among the states within 0.1 eV of the edge.", "The remaining notes are on the crystal's structure and ground state.", "The gap in r²SCAN is typically 20 to 30% too narrow, by our tests."], "caution": "Some of these results are doubtful; see the notes after them.", "values": {"electron_mass_mₑ": 0.43, "electron_masses_by_direction_mₑ": {"in the ab plane": 0.43, "along c": 0.43}, "electron_density_of_states_mass_mₑ": 0.42, "effective_density_of_conduction_states_at_300_K_per_cm3": 6.8e+18, "conduction_bottom_at": "Γ", "distance_to_the_next_conduction_band_eV": 1.96, "hole_mass_mₑ": 3.3, "hole_masses_by_direction_mₑ": {"in the ab plane": 2.6, "along c": 7.1}, "hole_density_of_states_mass_mₑ": 7.9, "effective_density_of_valence_states_at_300_K_per_cm3": 5.6e+20, "valence_top_at": "Γ", "distance_to_the_next_valence_band_eV": 0.0}, "structure": {"cell": {"a": 7.958, "c": 5.156}, "sites": [["Ca", "4e", 0.1661, 0.6661, 0.4918], ["Zn", "2a", 0, 0, 0], ["Ge", "4e", 0.355, 0.855, 0.0568], ["O", "2c", 0, 0.5, 0.7983], ["O", "4e", 0.3604, 0.8604, 0.7234], ["O", "8f", 0.0863, 0.1732, 0.7747]], "relaxed_in": "r²SCAN", "starting_structure": "a measured one from the Crystallography Open Database"}, "ground_state": {"method": "r²SCAN", "program": "dft", "energy_above_hull_meV_per_atom": 29, "magnetic_order": "none"}, "notes_on_the_results": {"notes": ["Two bands meet at the valence top."], "on_the_method": {"known_error": "We have no test on bands as narrow as its holes', whose masses depend strongly on the functional, and whose real carriers often hop as small polarons, while in our tests the electrons' masses of 12 semiconductors were 8% off HSE06's."}}, "run_times": {"this_property": ["r²SCAN single point with band energies, 6 runs (24 atoms, 24 k-points): from 10 s (bands at 37 k-points) to 1.8 min (bands at 241 k-points) on 16 vCPUs, summing to 6.1 min.", "r²SCAN single point with band energies (24 atoms, 24 k-points, bands at 1 k-point): 14 s on 4 vCPUs (AMD EPYC).", "BoltzTraP2, band interpolation and Boltzmann transport (24 atoms, 7 bands, 399 irreducible k-points): 8 s on 4 vCPUs (Intel Xeon).", "Together these used 1.7 vCPU-hours."]}}